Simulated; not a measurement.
{"formula": "LaTaO4", "space_group": "C2/c", "property": "electric field gradients and quadrupole couplings", "method": {"name": "r²SCAN", "program": "dft", "known_error": "In our tests on 74 crystals, 83 quadrupole couplings of various elements lay typically 10% from the measured ones, and within 25% four times in five, though small ones can be far off."}, "notes": ["The gradients are for atoms at rest. Vzz is the tensor's principal value of largest size. A coupling is the size of eQVzz/h, for the isotope's tabulated quadrupole moment Q (Stone, IAEA, INDC(NDS)-0833, 2021). A site's number counts its element's sites in the structure's order.", "Spin–orbit coupling is left out, which can move the gradients at and beside Ta. In our tests it moved some heavy elements' by next to nothing, and Bi's in Bi₂Se₃ by over half.", "The remaining notes are on the crystal's structure and ground state.", "In a wide-gap oxide of Ti, V, Nb, Ta, Mo or W, the gap in r²SCAN is typically 0 to 15% below the measured edge of absorption, by our tests."], "caution": "Some of these results are doubtful; see the notes after them.", "structure": {"cell": {"a": 7.251, "b": 11.479, "c": 5.153, "beta": 129.34}, "sites": [["La", "4e", 0, 0.1328, 0.25], ["Ta", "4e", 0, 0.5969, 0.25], ["O", "8f", 0.1483, 0.2967, 0.6623], ["O", "8f", 0.2299, 0.4683, 0.196]], "relaxed_in": "r²SCAN", "starting_structure": "a calculated one from the Alexandria database"}, "values": {"sites": {"La": {"Vzz_1e21_V_per_m2": -9.55, "asymmetry": 0.87, "Vzz_axis": "at 34° to its shortest bond (to O)", "isotope": "139La", "quadrupole_coupling_size_MHz": 47.6, "highest_NQR_line_MHz": 9.37}, "Ta": {"Vzz_1e21_V_per_m2": -25.6, "asymmetry": 0.05, "isotope": "181Ta", "quadrupole_coupling_size_MHz": 1964, "highest_NQR_line_MHz": 421}, "O1": {"Vzz_1e21_V_per_m2": -1.46, "asymmetry": 0.74, "isotope": "17O", "quadrupole_coupling_size_MHz": 0.903, "highest_NQR_line_MHz": 0.249}, "O2": {"Vzz_1e21_V_per_m2": -2.45, "asymmetry": 0.11, "isotope": "17O", "quadrupole_coupling_size_MHz": 1.52, "highest_NQR_line_MHz": 0.454}}}, "ground_state": {"method": "r²SCAN", "program": "dft", "energy_above_hull_meV_per_atom": 0, "magnetic_order": "none"}, "notes_on_the_results": {"notes": ["Where the asymmetry is near 1, Vzz's sign and axis say little."]}, "run_times": {"this_property": ["r²SCAN single point with electric field gradients (12 atoms, 224 k-points): 15 s on 4 vCPUs (AMD EPYC)."]}}